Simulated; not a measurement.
{"material": "amorphous Al₂Si₂O₇ on InGaAs₂", "family": "amorphous insulators on silicon, germanium and other cubic channels", "design": {"channel": "InGaAs2", "host": "Si", "guest": "Al", "share": 0.5, "nitrogen": 0}, "what": "one periodic stack of amorphous Al₂Si₂O₇ and InGaAs₂(001), with two interfaces", "formula": "Al30Ga24In24As40O117Si30", "method": "A stack is periodic, with two abrupt interfaces on InGaAs₂(001), and has no native oxide, interlayer, hydrogen or fixed charge. Both of the channel's faces end in Ga and In. The insulator has just enough extra anions to take the electrons of the faces' cut bonds. The channel is an unstrained, ordered cell of eight atoms, and not a random alloy. The insulator was melted and quenched between the faces by the learned potential PET-MAD, with every mass set to 25 u, under restraints that keep the channel whole, its back bonds free of anions, the anions apart and the film unpolarised. Then r²SCAN relaxed it for up to about eight steps at one k-point, with the channel's inner planes held, and lined up the two sides by the potentials at their atoms. The insulator's edges are medians over 6 cells of the glass alone, which PET-MAD quenched and r²SCAN relaxed. They are from PBE0 with 1/ε∞ of exact exchange, in one snapshot of PET-MAD's zero-point and 300 K vibrations. The channel's edges are HSE06's at r²SCAN's lattice, with the valence edge raised as spin–orbit coupling raises r²SCAN's. The code is our DFT code, but for the channel's lattice and spin–orbit shift and the glass's ε∞, which are VASP's.", "check_against_measurements": {"summary": "This method failed its check, against internal photoemission from one group on 12 channels and photoemission from seven groups on silicon. Between channels, a change in the insulator's conduction edge over the channel's valence edge was 0.68 eV off (root mean square), where 0.5 was allowed and predicting no change gives 0.70. A change of insulator was 0.69 eV off for electrons, against 0.64, and 0.87 for holes, against 0.92. Without silica, both were about twice as far off as predicting no change. Against internal photoemission, the conduction edges of insulators other than silica lay 0.5 eV too low on silicon, on average, and 0.5 eV too high on germanium. Barriers for holes were 0.7 eV too high on average, and Al₂O₃'s and HfO₂'s on silicon 0.9 to 2.3 eV too high. Nine of the alloy channels weren't compared, SiGe among them. The channel's gap, which the barrier for electrons subtracts, is unchecked, as are the density, the permittivity and the bonds.", "properties": {}}, "caveats": ["The potential feels no long-range field, and it sets where the ions near the interface end up, and so the interface's dipole. Melting eight pairs again in r²SCAN moved their mean barriers by up to 0.7 eV, and the standard errors leave that out.", "A stack has a gap if r²SCAN gives it over 0.3 eV at its one k-point. The others are averaged in, and the mean is unsound if they are the majority.", "By our own rule, a cell is partly crystallised if its cations' strongest Bragg peak is over half a perfect crystal's. Glassy ones have 0.15 to 0.4 of it, and some lie between.", "The hybrid's gaps of these glasses can miss those of real films by about 2 eV either way. Silica's is 9.9 eV against a measured 8.9 (Afanas'ev and Stesmans, 2000)."], "against_photoemission": "This very pair wasn't compared. In the check's Al₂O₃ on InGaAs₂, the insulator's conduction edge over the channel's valence edge is 0.27 eV below one group's measured value, and the barrier for holes is 1.33 eV above what follows from that group's gap of the insulator. This design may miss by another amount.", "this_stack": {"electron_barrier_ev": 3.129, "hole_barrier_ev": 4.905, "r2scan_gap_at_one_k_point_ev": 1.416}, "mean_of_all_stacks": {"electron_barrier_ev": 4.324, "hole_barrier_ev": 3.711, "percent_with_a_gap": 100.0}, "partly_crystallised": false, "strongest_bragg_peak_of_the_cations": 0.168, "mean_atom_of_the_channel_faces": {"bonds_to_insulator_anions": 2.125, "bonds_to_insulator_cations": 0.188, "bonds_along_the_face": 0.0, "share_with_under_four_bonds": 0.0}, "largest_force_left_ev_angstrom": 0.109, "quench_ps": 13.8, "structure_from_learned_potential": {"lattice_angstrom": [[11.782, 0.0, 0.0], [0.0, 11.782, 0.0], [0.0, 0.0, 33.783]], "sites_fractional": [["Ga", 0.9673, 0.0049, 0.4363], ["In", 0.2872, 0.3133, 0.4362], ["Ga", 0.993, 0.5034, 0.4388], ["In", 0.2362, 0.7164, 0.4333], ["Ga", 0.523, 0.0844, 0.4418], ["In", 0.7535, 0.2759, 0.4303], ["Ga", 0.5047, 0.511, 0.4182], ["In", 0.7284, 0.7265, 0.4419], ["As", 0.1048, 0.3702, 0.3946], ["As", 0.3852, 0.1488, 0.3931], ["As", 0.1105, 0.8782, 0.3994], ["As", 0.3761, 0.6317, 0.3826], ["As", 0.6244, 0.3833, 0.3812], ["As", 0.8716, 0.1287, 0.3894], ["As", 0.6099, 0.8879, 0.4027], ["As", 0.8867, 0.6363, 0.3948], ["Ga", 0.9997, 0.2457, 0.3486], ["In", 0.2503, 0.0013, 0.3525], ["Ga", 0.0022, 0.7556, 0.3503], ["In", 0.2379, 0.4908, 0.3475], ["Ga", 0.5027, 0.2542, 0.3456], ["In", 0.7406, 0.9908, 0.3503], ["Ga", 0.5063, 0.7633, 0.3498], ["In", 0.765, 0.5149, 0.3464], ["As", 0.1151, 0.125, 0.3052], ["As", 0.385, 0.375, 0.3052], ["As", 0.1151, 0.625, 0.3052], ["As", 0.385, 0.875, 0.3052], ["As", 0.6151, 0.125, 0.3052], ["As", 0.885, 0.375, 0.3052], ["As", 0.6151, 0.625, 0.3052], ["As", 0.885, 0.875, 0.3052], ["Ga", 0.0, 0.0, 0.2616], ["In", 0.25, 0.25, 0.2616], ["Ga", 0.0, 0.5, 0.2616], ["In", 0.25, 0.75, 0.2616], ["Ga", 0.5, 0.0, 0.2616], ["In", 0.75, 0.25, 0.2616], ["Ga", 0.5, 0.5, 0.2616], ["In", 0.75, 0.75, 0.2616], ["As", 0.1151, 0.375, 0.218], ["As", 0.385, 0.125, 0.218], ["As", 0.1151, 0.875, 0.218], ["As", 0.385, 0.625, 0.218], ["As", 0.6151, 0.375, 0.218], ["As", 0.885, 0.125, 0.218], ["As", 0.6151, 0.875, 0.218], ["As", 0.885, 0.625, 0.218], ["Ga", 0.0, 0.25, 0.1744], ["In", 0.25, 0.0, 0.1744], ["Ga", 0.0, 0.75, 0.1744], ["In", 0.25, 0.5, 0.1744], ["Ga", 0.5, 0.25, 0.1744], ["In", 0.75, 0.0, 0.1744], ["Ga", 0.5, 0.75, 0.1744], ["In", 0.75, 0.5, 0.1744], ["As", 0.1151, 0.125, 0.1308], ["As", 0.385, 0.375, 0.1308], ["As", 0.1151, 0.625, 0.1308], ["As", 0.385, 0.875, 0.1308], ["As", 0.6151, 0.125, 0.1308], ["As", 0.885, 0.375, 0.1308], ["As", 0.6151, 0.625, 0.1308], ["As", 0.885, 0.875, 0.1308], ["Ga", 0.0035, 0.0003, 0.0891], ["In", 0.2491, 0.2545, 0.0853], ["Ga", 0.9947, 0.5062, 0.0861], ["In", 0.2578, 0.7437, 0.0876], ["Ga", 0.4934, 0.0071, 0.0894], ["In", 0.7508, 0.2523, 0.0906], ["Ga", 0.5037, 0.5024, 0.0846], ["In", 0.7485, 0.7468, 0.0866], ["As", 0.1159, 0.3887, 0.0422], ["As", 0.3955, 0.1336, 0.0422], ["As", 0.1212, 0.8759, 0.0484], ["As", 0.3944, 0.6363, 0.0388], ["As", 0.6454, 0.3897, 0.0457], ["As", 0.8928, 0.1361, 0.0503], ["As", 0.6051, 0.8819, 0.0486], ["As", 0.8781, 0.6265, 0.0402], ["Ga", 0.999, 0.2545, 0.0034], ["In", 0.2663, 0.9864, 0.0063], ["Ga", 0.9887, 0.7765, 0.0042], ["In", 0.2219, 0.5478, 0.0004], ["Ga", 0.5416, 0.2551, 0.0066], ["In", 0.7597, 0.999, 0.016], ["Ga", 0.4983, 0.7897, 0.9956], ["In", 0.7798, 0.4808, 0.9874], ["O", 0.1063, 0.2762, 0.8273], ["Si", 0.1937, 0.299, 0.9179], ["Al", 0.7873, 0.6156, 0.7518], ["O", 0.1938, 0.5907, 0.612], ["Al", 0.9418, 0.792, 0.5769], ["O", 0.1061, 0.6652, 0.9784], ["O", 0.9763, 0.0481, 0.9295], ["Al", 0.335, 0.6548, 0.6171], ["Si", 0.8685, 0.3816, 0.7351], ["O", 0.1875, 0.7028, 0.7066], ["O", 0.5704, 0.8719, 0.691], ["Si", 0.9716, 0.0239, 0.7609], ["Si", 0.6437, 0.9875, 0.5684], ["Si", 0.4256, 0.9797, 0.5232], ["O", 0.4435, 0.3991, 0.4518], ["O", 0.9167, 0.869, 0.5357], ["O", 0.6373, 0.8874, 0.6017], ["O", 0.8701, 0.9997, 0.7918], ["O", 0.1916, 0.9713, 0.9469], ["Al", 0.3316, 0.5394, 0.8118], ["Si", 0.5841, 0.4873, 0.9045], ["O", 0.782, 0.1546, 0.9085], ["O", 0.3273, 0.882, 0.7136], ["O", 0.9461, 0.4091, 0.7731], ["O", 0.3463, 0.7623, 0.656], ["O", 0.3033, 0.6213, 0.7671], ["Al", 0.8731, 0.9881, 0.6664], ["Al", 0.0086, 0.6471, 0.9397], ["Si", 0.7105, 0.7969, 0.6265], ["O", 0.8278, 0.77, 0.6068], ["Si", 0.0097, 0.5321, 0.7769], ["O", 0.0387, 0.1128, 0.4669], ["O", 0.4684, 0.0477, 0.8351], ["O", 0.2476, 0.3838, 0.4954], ["O", 0.8521, 0.2638, 0.601], ["Al", 0.3415, 0.4283, 0.6609], ["O", 0.4905, 0.6431, 0.7069], ["Si", 0.8837, 0.0742, 0.8912], ["O", 0.5077, 0.6199, 0.5338], ["Si", 0.0499, 0.1537, 0.8249], ["O", 0.8656, 0.4556, 0.5455], ["O", 0.4387, 0.3208, 0.6628], ["O", 0.1495, 0.1705, 0.9084], ["Si", 0.2392, 0.3098, 0.8337], ["O", 0.5701, 0.0756, 0.9098], ["O", 0.4803, 0.5633, 0.8005], ["Si", 0.5718, 0.3262, 0.6705], ["O", 0.4821, 0.0248, 0.7593], ["O", 0.6022, 0.7488, 0.9596], ["Al", 0.1516, 0.6877, 0.5717], ["Al", 0.4546, 0.7909, 0.6999], ["O", 0.6279, 0.394, 0.7772], ["O", 0.3059, 0.287, 0.9453], ["O", 0.6338, 0.6946, 0.6417], ["O", 0.0996, 0.3715, 0.9406], ["Si", 0.3111, 0.3282, 0.5361], ["O", 0.8497, 0.405, 0.4534], ["O", 0.8522, 0.9231, 0.4638], ["O", 0.5024, 0.6102, 0.9032], ["Si", 0.5537, 0.0593, 0.7973], ["Si", 0.9993, 0.1372, 0.5121], ["O", 0.1511, 0.5598, 0.4464], ["Al", 0.5794, 0.7449, 0.9093], ["O", 0.0942, 0.8305, 0.5906], ["Si", 0.3955, 0.3906, 0.9472], ["O", 0.9981, 0.6593, 0.5707], ["O", 0.5948, 0.2608, 0.713], ["O", 0.1364, 0.0454, 0.8337], ["O", 0.9455, 0.7767, 0.9419], ["O", 0.4654, 0.7912, 0.7586], ["O", 0.6454, 0.2581, 0.637], ["O", 0.0545, 0.4285, 0.5806], ["O", 0.6332, 0.4706, 0.861], ["O", 0.9181, 0.5352, 0.9486], ["O", 0.308, 0.7202, 0.5706], ["O", 0.6729, 0.4917, 0.9393], ["O", 0.33, 0.9941, 0.8867], ["Si", 0.1049, 0.9392, 0.6211], ["O", 0.29, 0.9425, 0.7994], ["Si", 0.2084, 0.0852, 0.5603], ["Al", 0.9326, 0.3371, 0.5669], ["Si", 0.7514, 0.1911, 0.619], ["O", 0.6772, 0.7271, 0.8711], ["O", 0.0862, 0.0667, 0.5404], ["Al", 0.5385, 0.3308, 0.4876], ["Al", 0.3856, 0.9167, 0.7617], ["O", 0.5175, 0.0242, 0.5564], ["O", 0.9441, 0.1409, 0.8553], ["Si", 0.837, 0.9518, 0.5112], ["O", 0.8981, 0.9048, 0.9947], ["Al", 0.3181, 0.8834, 0.9236], ["O", 0.7898, 0.4872, 0.7262], ["Al", 0.3033, 0.0538, 0.8385], ["Si", 0.2233, 0.5832, 0.7283], ["O", 0.4405, 0.8481, 0.514], ["O", 0.7943, 0.7992, 0.8086], ["O", 0.2849, 0.406, 0.8046], ["Si", 0.1809, 0.4511, 0.5994], ["Al", 0.6118, 0.4961, 0.8123], ["O", 0.0655, 0.927, 0.7628], ["Al", 0.6041, 0.5782, 0.4995], ["O", 0.2682, 0.743, 0.9101], ["Si", 0.7623, 0.6925, 0.8369], ["O", 0.7873, 0.2603, 0.7458], ["O", 0.6429, 0.1739, 0.9753], ["O", 0.4351, 0.0534, 0.4835], ["O", 0.7109, 0.6068, 0.8002], ["O", 0.8045, 0.1241, 0.6604], ["Al", 0.9975, 0.5402, 0.5403], ["O", 0.9751, 0.9724, 0.6313], ["O", 0.9923, 0.2651, 0.5273], ["O", 0.5755, 0.6168, 0.4492], ["Al", 0.4542, 0.6455, 0.7579], ["Si", 0.1073, 0.0812, 0.9423], ["O", 0.7175, 0.7144, 0.7231], ["Al", 0.1784, 0.7009, 0.8685], ["O", 0.6524, 0.9722, 0.8129], ["O", 0.9265, 0.6349, 0.7668], ["O", 0.3218, 0.5136, 0.9441], ["Al", 0.2216, 0.5375, 0.4919], ["O", 0.3139, 0.6566, 0.4871], ["Si", 0.646, 0.2754, 0.7566], ["Si", 0.6786, 0.1014, 0.9362], ["Si", 0.2417, 0.8108, 0.6847], ["Al", 0.5545, 0.5827, 0.6624], ["Si", 0.691, 0.8404, 0.7093], ["Al", 0.8607, 0.1897, 0.7041], ["O", 0.2851, 0.4291, 0.5677], ["O", 0.0158, 0.1444, 0.7777], ["O", 0.9585, 0.5491, 0.4897], ["Si", 0.9779, 0.544, 0.8616], ["Si", 0.7604, 0.9198, 0.7909], ["O", 0.4814, 0.3948, 0.9099], ["O", 0.8726, 0.0836, 0.5176], ["O", 0.6481, 0.4309, 0.4983], ["O", 0.459, 0.378, 0.9881], ["Al", 0.957, 0.4007, 0.9312], ["O", 0.3122, 0.1973, 0.8304], ["O", 0.8916, 0.3241, 0.9703], ["O", 0.2374, 0.3628, 0.8784], ["O", 0.1314, 0.795, 0.8355], ["O", 0.0569, 0.54, 0.8221], ["O", 0.3769, 0.8736, 0.9729], ["O", 0.4228, 0.5496, 0.6361], ["O", 0.4771, 0.8486, 0.8982], ["O", 0.2923, 0.602, 0.8568], ["O", 0.7465, 0.6289, 0.4955], ["O", 0.712, 0.0906, 0.5898], ["O", 0.185, 0.0414, 0.6061], ["Al", 0.3985, 0.7132, 0.5265], ["O", 0.3008, 0.0006, 0.5422], ["O", 0.1128, 0.5263, 0.7462], ["O", 0.6157, 0.1779, 0.788], ["Al", 0.3527, 0.6137, 0.9057], ["O", 0.4402, 0.3032, 0.5251], ["O", 0.2988, 0.501, 0.703], ["Al", 0.4838, 0.9903, 0.8832], ["O", 0.2156, 0.3858, 0.6384], ["O", 0.1536, 0.8897, 0.6628], ["O", 0.6162, 0.4548, 0.6713], ["O", 0.1029, 0.1447, 0.9846], ["Al", 0.1434, 0.9112, 0.8067], ["O", 0.248, 0.2159, 0.5538], ["O", 0.738, 0.9848, 0.954], ["O", 0.7316, 0.9253, 0.7435], ["O", 0.1466, 0.5829, 0.5326], ["O", 0.9218, 0.05, 0.7148], ["Al", 0.8734, 0.9076, 0.941], ["O", 0.9474, 0.4241, 0.8801], ["O", 0.7712, 0.874, 0.6688], ["O", 0.067, 0.6182, 0.8914], ["O", 0.9311, 0.3166, 0.699], ["O", 0.8714, 0.6274, 0.8544], ["O", 0.7071, 0.9444, 0.5282], ["Al", 0.8118, 0.4868, 0.4965], ["O", 0.6071, 0.2108, 0.4629], ["O", 0.8483, 0.9433, 0.8886]]}, "structure_after_r2scan": {"lattice_angstrom": [[11.782, 0.0, 0.0], [0.0, 11.782, 0.0], [0.0, 0.0, 33.783]], "sites_fractional": [["Ga", 0.9627, 0.9841, 0.4343], ["In", 0.2866, 0.2967, 0.4344], ["Ga", 0.9911, 0.4887, 0.438], ["In", 0.2342, 0.7025, 0.4348], ["Ga", 0.5239, 0.0617, 0.4406], ["In", 0.7485, 0.2619, 0.4293], ["Ga", 0.5014, 0.5028, 0.4191], ["In", 0.7293, 0.7138, 0.4434], ["As", 0.1049, 0.3588, 0.394], ["As", 0.3867, 0.1366, 0.3926], ["As", 0.1102, 0.8656, 0.3994], ["As", 0.375, 0.6257, 0.3831], ["As", 0.6219, 0.377, 0.3816], ["As", 0.8707, 0.1181, 0.3893], ["As", 0.6102, 0.8776, 0.4029], ["As", 0.8864, 0.6288, 0.3954], ["Ga", 0.9953, 0.2403, 0.3483], ["In", 0.2464, 0.9964, 0.3526], ["Ga", 0.9993, 0.7501, 0.3501], ["In", 0.2347, 0.4864, 0.3477], ["Ga", 0.4993, 0.2503, 0.3457], ["In", 0.7363, 0.9859, 0.3498], ["Ga", 0.5035, 0.7593, 0.35], ["In", 0.7615, 0.5109, 0.347], ["As", 0.1151, 0.125, 0.3052], ["As", 0.385, 0.375, 0.3052], ["As", 0.1151, 0.625, 0.3052], ["As", 0.385, 0.875, 0.3052], ["As", 0.6151, 0.125, 0.3052], ["As", 0.885, 0.375, 0.3052], ["As", 0.6151, 0.625, 0.3052], ["As", 0.885, 0.875, 0.3052], ["Ga", 0.0, 0.0, 0.2616], ["In", 0.25, 0.25, 0.2616], ["Ga", 0.0, 0.5, 0.2616], ["In", 0.25, 0.75, 0.2616], ["Ga", 0.5, 0.0, 0.2616], ["In", 0.75, 0.25, 0.2616], ["Ga", 0.5, 0.5, 0.2616], ["In", 0.75, 0.75, 0.2616], ["As", 0.1151, 0.375, 0.218], ["As", 0.385, 0.125, 0.218], ["As", 0.1151, 0.875, 0.218], ["As", 0.385, 0.625, 0.218], ["As", 0.6151, 0.375, 0.218], ["As", 0.885, 0.125, 0.218], ["As", 0.6151, 0.875, 0.218], ["As", 0.885, 0.625, 0.218], ["Ga", 0.0, 0.25, 0.1744], ["In", 0.25, 0.0, 0.1744], ["Ga", 0.0, 0.75, 0.1744], ["In", 0.25, 0.5, 0.1744], ["Ga", 0.5, 0.25, 0.1744], ["In", 0.75, 0.0, 0.1744], ["Ga", 0.5, 0.75, 0.1744], ["In", 0.75, 0.5, 0.1744], ["As", 0.1151, 0.125, 0.1308], ["As", 0.385, 0.375, 0.1308], ["As", 0.1151, 0.625, 0.1308], ["As", 0.385, 0.875, 0.1308], ["As", 0.6151, 0.125, 0.1308], ["As", 0.885, 0.375, 0.1308], ["As", 0.6151, 0.625, 0.1308], ["As", 0.885, 0.875, 0.1308], ["Ga", 0.0038, 0.9998, 0.0898], ["In", 0.2524, 0.2511, 0.0841], ["Ga", 0.9966, 0.5003, 0.0862], ["In", 0.2605, 0.7411, 0.0878], ["Ga", 0.4976, 0.002, 0.0881], ["In", 0.7526, 0.2495, 0.0895], ["Ga", 0.5027, 0.4997, 0.084], ["In", 0.7501, 0.7431, 0.0868], ["As", 0.1127, 0.3798, 0.0402], ["As", 0.3949, 0.1242, 0.0405], ["As", 0.1228, 0.875, 0.0494], ["As", 0.3899, 0.6305, 0.0367], ["As", 0.6412, 0.3843, 0.0442], ["As", 0.8906, 0.1254, 0.0486], ["As", 0.607, 0.8729, 0.0464], ["As", 0.876, 0.6154, 0.0412], ["Ga", 0.9968, 0.2412, 0.0011], ["In", 0.2644, 0.9779, 0.0036], ["Ga", 0.9955, 0.7614, 0.0097], ["In", 0.2113, 0.545, 0.9989], ["Ga", 0.5393, 0.2463, 0.005], ["In", 0.7747, 0.9734, 0.0135], ["Ga", 0.4976, 0.7789, 0.9934], ["In", 0.7756, 0.4691, 0.9864], ["O", 0.1058, 0.2485, 0.8222], ["Si", 0.1853, 0.2763, 0.9163], ["Al", 0.7855, 0.5834, 0.7505], ["O", 0.1932, 0.5585, 0.6118], ["Al", 0.9416, 0.7593, 0.5752], ["O", 0.09, 0.6653, 0.9758], ["O", 0.9697, 0.0231, 0.9232], ["Al", 0.3347, 0.6215, 0.6161], ["Si", 0.8675, 0.3506, 0.7332], ["O", 0.1849, 0.6723, 0.7053], ["O", 0.5688, 0.8384, 0.6893], ["Si", 0.9748, 0.9906, 0.7576], ["Si", 0.6439, 0.9527, 0.5674], ["Si", 0.4284, 0.9513, 0.5218], ["O", 0.4398, 0.3872, 0.4514], ["O", 0.9189, 0.8346, 0.5335], ["O", 0.6333, 0.8508, 0.6], ["O", 0.8772, 0.9601, 0.7891], ["O", 0.1842, 0.9507, 0.9445], ["Al", 0.3291, 0.513, 0.8111], ["Si", 0.5764, 0.4634, 0.9041], ["O", 0.7796, 0.1466, 0.9059], ["O", 0.3265, 0.8499, 0.7126], ["O", 0.9432, 0.3782, 0.7717], ["O", 0.3462, 0.7281, 0.6555], ["O", 0.3019, 0.5914, 0.7655], ["Al", 0.8706, 0.9557, 0.6641], ["Al", 0.9933, 0.6413, 0.9359], ["Si", 0.709, 0.7625, 0.6248], ["O", 0.8273, 0.7395, 0.6053], ["Si", 0.0074, 0.5011, 0.7756], ["O", 0.0326, 0.0905, 0.4656], ["O", 0.4694, 0.02, 0.8336], ["O", 0.2438, 0.3599, 0.4946], ["O", 0.8449, 0.235, 0.6], ["Al", 0.3378, 0.3952, 0.6599], ["O", 0.4912, 0.6091, 0.7055], ["Si", 0.8736, 0.0606, 0.8865], ["O", 0.5082, 0.5931, 0.5351], ["Si", 0.0472, 0.1271, 0.8208], ["O", 0.8648, 0.426, 0.544], ["O", 0.4332, 0.2862, 0.662], ["O", 0.143, 0.1481, 0.9057], ["Si", 0.2362, 0.2834, 0.8321], ["O", 0.571, 0.0535, 0.9084], ["O", 0.4779, 0.5325, 0.7992], ["Si", 0.5668, 0.2903, 0.669], ["O", 0.4857, 0.9912, 0.7579], ["O", 0.6005, 0.731, 0.958], ["Al", 0.151, 0.6559, 0.5713], ["Al", 0.4536, 0.7572, 0.6987], ["O", 0.6265, 0.3643, 0.7753], ["O", 0.2969, 0.2675, 0.9441], ["O", 0.6343, 0.6585, 0.6403], ["O", 0.0909, 0.346, 0.94], ["Si", 0.3077, 0.3001, 0.5344], ["O", 0.8479, 0.39, 0.4516], ["O", 0.8499, 0.8963, 0.4626], ["O", 0.4976, 0.5875, 0.9027], ["Si", 0.5553, 0.0294, 0.796], ["Si", 0.9982, 0.1071, 0.5114], ["O", 0.149, 0.5464, 0.4465], ["Al", 0.5779, 0.7209, 0.9076], ["O", 0.0939, 0.7994, 0.5891], ["Si", 0.3833, 0.3735, 0.9477], ["O", 0.9978, 0.6264, 0.5712], ["O", 0.5909, 0.2277, 0.7118], ["O", 0.1341, 0.0194, 0.8302], ["O", 0.9259, 0.7602, 0.9227], ["O", 0.4639, 0.7582, 0.7568], ["O", 0.6382, 0.2194, 0.6356], ["O", 0.0514, 0.3971, 0.5806], ["O", 0.6217, 0.4394, 0.8604], ["O", 0.9139, 0.5221, 0.9478], ["O", 0.3073, 0.6897, 0.5705], ["O", 0.6683, 0.4709, 0.9377], ["O", 0.3292, 0.9721, 0.8853], ["Si", 0.1045, 0.9085, 0.6192], ["O", 0.2922, 0.9164, 0.798], ["Si", 0.2088, 0.054, 0.5579], ["Al", 0.9285, 0.3076, 0.5664], ["Si", 0.7479, 0.1573, 0.6179], ["O", 0.6727, 0.695, 0.8689], ["O", 0.0889, 0.0325, 0.5369], ["Al", 0.535, 0.313, 0.4857], ["Al", 0.387, 0.8855, 0.7603], ["O", 0.5201, 0.9957, 0.5551], ["O", 0.9391, 0.121, 0.8503], ["Si", 0.8383, 0.92, 0.5103], ["O", 0.9016, 0.8711, 0.9874], ["Al", 0.3108, 0.8642, 0.9223], ["O", 0.7891, 0.4562, 0.724], ["Al", 0.3045, 0.0283, 0.8367], ["Si", 0.221, 0.5528, 0.7271], ["O", 0.4445, 0.8194, 0.5138], ["O", 0.7886, 0.7664, 0.8059], ["O", 0.285, 0.3792, 0.8035], ["Si", 0.1779, 0.4189, 0.5992], ["Al", 0.6086, 0.4642, 0.8113], ["O", 0.0735, 0.8987, 0.7587], ["Al", 0.605, 0.5586, 0.4998], ["O", 0.2643, 0.7226, 0.9084], ["Si", 0.759, 0.6615, 0.8351], ["O", 0.7853, 0.2294, 0.7436], ["O", 0.6368, 0.1709, 0.9709], ["O", 0.4364, 0.0247, 0.482], ["O", 0.7092, 0.5729, 0.7989], ["O", 0.8047, 0.0932, 0.6592], ["Al", 0.9979, 0.5092, 0.5398], ["O", 0.9744, 0.9406, 0.6297], ["O", 0.9914, 0.2329, 0.5284], ["O", 0.5747, 0.6061, 0.4506], ["Al", 0.4537, 0.6125, 0.7562], ["Si", 0.0975, 0.0585, 0.9389], ["O", 0.717, 0.6837, 0.7221], ["Al", 0.1747, 0.6772, 0.8671], ["O", 0.6569, 0.9465, 0.8114], ["O", 0.9246, 0.6035, 0.7649], ["O", 0.3105, 0.4967, 0.9431], ["Al", 0.2207, 0.5144, 0.4908], ["O", 0.3133, 0.6331, 0.4876], ["Si", 0.6445, 0.2453, 0.7549], ["Si", 0.6775, 0.0917, 0.9344], ["Si", 0.2413, 0.7797, 0.6834], ["Al", 0.5535, 0.5474, 0.6609], ["Si", 0.6895, 0.809, 0.7079], ["Al", 0.8629, 0.157, 0.7027], ["O", 0.2829, 0.3953, 0.5681], ["O", 0.0126, 0.1141, 0.7736], ["O", 0.9585, 0.5281, 0.4898], ["Si", 0.9773, 0.5188, 0.8603], ["Si", 0.7615, 0.8891, 0.789], ["O", 0.472, 0.3739, 0.9112], ["O", 0.8733, 0.0509, 0.5182], ["O", 0.6468, 0.4109, 0.4966], ["O", 0.4435, 0.3639, 0.9893], ["Al", 0.9507, 0.3859, 0.931], ["O", 0.3117, 0.172, 0.8301], ["O", 0.8843, 0.3122, 0.9705], ["O", 0.227, 0.3388, 0.8763], ["O", 0.1322, 0.7679, 0.8323], ["O", 0.0554, 0.51, 0.8206], ["O", 0.3742, 0.8622, 0.9708], ["O", 0.4211, 0.5151, 0.6351], ["O", 0.4768, 0.8248, 0.8962], ["O", 0.2897, 0.5786, 0.8556], ["O", 0.7473, 0.6087, 0.4964], ["O", 0.7149, 0.0522, 0.5898], ["O", 0.1822, 0.0123, 0.6038], ["Al", 0.3993, 0.686, 0.5267], ["O", 0.3036, 0.97, 0.5412], ["O", 0.1108, 0.4951, 0.7448], ["O", 0.6139, 0.1497, 0.7867], ["Al", 0.3484, 0.5934, 0.9046], ["O", 0.4372, 0.279, 0.5228], ["O", 0.2962, 0.4702, 0.7018], ["Al", 0.4842, 0.9669, 0.8824], ["O", 0.2107, 0.353, 0.6383], ["O", 0.1558, 0.8596, 0.6607], ["O", 0.613, 0.4183, 0.6695], ["O", 0.0902, 0.1227, 0.9811], ["Al", 0.1454, 0.8845, 0.804], ["O", 0.247, 0.1849, 0.5509], ["O", 0.7432, 0.9784, 0.9528], ["O", 0.7297, 0.8953, 0.7417], ["O", 0.1475, 0.5504, 0.533], ["O", 0.9216, 0.0159, 0.7122], ["Al", 0.8663, 0.8883, 0.9335], ["O", 0.9434, 0.401, 0.8797], ["O", 0.7688, 0.8416, 0.6671], ["O", 0.0649, 0.5938, 0.8902], ["O", 0.9317, 0.2843, 0.6977], ["O", 0.8698, 0.5989, 0.8517], ["O", 0.7088, 0.9096, 0.5276], ["Al", 0.8116, 0.4668, 0.4956], ["O", 0.6025, 0.1929, 0.4611], ["O", 0.8255, 0.9353, 0.8828]]}, "definitions": "The barrier for holes is the channel's valence edge less the insulator's, and that for electrons is the insulator's conduction edge less the channel's. By our own rule, the glass's valence edge passes over one filled level for every 20 anions, which in oxides usually puts it 0.2 to 0.7 eV under the highest, and with nitrogen can put it further. Its conduction edge passes over up to as many empty levels that are spread over fewer than ten atoms.", "run_times": ["r²SCAN and HSE06 on the channel's crystal in our DFT code (8 atoms): 279 s on 16 vCPUs (AMD EPYC).", "melt, quench and vibrations of the glass with PET-MAD, 6 runs (121 atoms): 1,973 to 2,787 s each on 4 vCPUs (AMD EPYC).", "r²SCAN relaxation of the glass in our DFT code, 6 runs (121 atoms): 88 to 274 s each on 16 vCPUs (AMD EPYC).", "levels of the glass in our DFT code, once with HSE06 and twice with dielectric-dependent PBE0, 6 runs (121 atoms): 221 to 248 s each on 16 vCPUs (AMD EPYC).", "melt and quench of the insulator on the channel with PET-MAD, 10 runs (265 atoms): 901 to 1,931 s each on 16 vCPUs (AMD EPYC, Intel Xeon).", "r²SCAN relaxation of the stack in our DFT code, 10 runs (265 atoms): 220 to 509 s each on 16 vCPUs (AMD EPYC, Intel Xeon)."]}